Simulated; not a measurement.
{"formula": "TlSrPuCl6", "space_group": "P-31c", "property": "Bader charges", "method": {"name": "r²SCAN+U (U = 1 eV on Pu), with Bader's analysis of the density", "program": "our DFT code", "known_error": "In our tests on over 100 crystals, our DFT code's and VASP's mean charges of an element differed by 0.01 e in the median, and by about 0.3 e at most, in perchlorates, where our DFT code's match a calculation with all the electrons."}, "notes": ["A Bader charge is not an oxidation state: in a salt it's usually smaller, and in an alloy it also counts how the atoms share the space.", "Our own script averages the atoms' charges, and gives any maximum of the density on a bond between two like atoms of a non-metal or metalloid to those atoms.", "The values leave out spin–orbit coupling.", "The remaining notes are on the crystal's structure and ground state.", "With spin–orbit coupling a gap in r²SCAN+U is usually too narrow, so it needn't be nearer the real one than the gap without.", "r²SCAN+U can choose the wrong magnetic order, or give one to a crystal that really has none."], "caution": "The crystal's structure or ground state is in some doubt; see the notes after the results.", "structure": {"cell": {"a": 7.465, "c": 12.991}, "sites": [["Tl", "2b", 0, 0, 0], ["Sr", "2c", "1/3", "2/3", 0.25], ["Pu", "2d", "2/3", "1/3", 0.25], ["Cl", "12i", 0.016, 0.373, 0.6336]], "relaxed_in": "r²SCAN+U (U = 1 eV on Pu)", "starting_structure": "a calculated one from the Alexandria database"}, "values": {"mean_charges_e": {"Tl": 0.81, "Sr": 1.64, "Pu": 2.07, "Cl": -0.75}, "mean_basin_volumes_Å3": {"Tl": 34.5, "Sr": 19.2, "Pu": 20.6, "Cl": 37.5}}, "ground_state": {"method": "r²SCAN+U", "program": "our DFT code", "energy_above_hull_meV_per_atom": 51, "magnetic_order": "ferromagnetic", "kind_of_order_is_decided_in_this_method": false}, "notes_on_the_results": {"notes": ["The basins leave out 5% of the cell, where the density is under 0.001 electrons per bohr³.", "The remaining notes are on the crystal's structure and ground state.", "The ground state's moments on plutonium are the spins alone, without the orbital moments that spin–orbit coupling brings. The real moments on plutonium, and their order, may be quite different, or they may vanish.", "The magnetic order is undecided, since the lowest states are too close to rank with confidence. The spins lie 7.5 Å or more apart and hardly couple, so they would be paramagnetic at all but the lowest temperatures.", "An order of the f orbitals strains the crystal by up to 0.4% and shifts atoms by up to 0.02 Å, which is averaged out in the structure that is given."]}, "run_times": {"this_property": ["Our DFT code, r²SCAN+U single point with Bader charges (18 atoms, 60 k-points, spin-polarised): 83 s on 16 vCPUs (Intel Xeon)."]}}